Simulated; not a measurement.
{"formula": "Ba3V2S8", "space_group": "R-3m", "property": "effective masses", "method": {"name": "r²SCAN+rVV10 without spin–orbit coupling or phonons, as the bare bands' conductivity masses, averaged over each edge's carriers at 300 K", "program": "The DFT code and BoltzTraP2 26.3.1", "known_error": "In our tests against HSE06 with spin–orbit coupling, r²SCAN's mean masses were 8% off for the electrons of 12 semiconductors and 13% off for the holes of nine, which were mostly too light."}, "notes": ["A carrier's mass is the harmonic mean over directions.", "The distance to the next band is the least at one k-point, among the states within 0.1 eV of the edge.", "Coordinates of k are in the reciprocal axes of the conventional cell.", "The remaining notes are on the crystal's structure and ground state.", "The gap in r²SCAN+rVV10 is typically 20 to 30% too narrow, by our tests."], "values": {"electron_mass_mₑ": 2.4, "electron_masses_by_direction_mₑ": {"in the ab plane": 2.5, "along c": 2.2}, "electron_density_of_states_mass_mₑ": 5.6, "effective_density_of_conduction_states_at_300_K_per_cm3": 3.3e+20, "conduction_bottom_at": "zone-boundary point k = (0.5, 0, 0.5)", "distance_to_the_next_conduction_band_eV": 0.16, "hole_mass_mₑ": 0.74, "hole_masses_by_direction_mₑ": {"in the ab plane": 0.5, "along c": 19}, "hole_density_of_states_mass_mₑ": 1.6, "effective_density_of_valence_states_at_300_K_per_cm3": 5e+19, "valence_top_at": "Γ", "distance_to_the_next_valence_band_eV": 0.05}, "structure": {"cell": {"a": 6.659, "c": 26.192}, "sites": [["Ba", "3a", 0, 0, 0], ["Ba", "6c", 0, 0, 0.2096], ["V", "6c", 0, 0, 0.4077], ["S", "6c", 0, 0, 0.3265], ["S", "18h", 0.1613, 0.8387, 0.1043]], "relaxed_in": "r²SCAN+rVV10", "starting_structure": "a calculated one from the Open Quantum Materials Database"}, "ground_state": {"method": "r²SCAN+rVV10", "program": "dft", "energy_above_hull_meV_per_atom": 0, "magnetic_order": "none"}, "run_times": {"this_property": ["r²SCAN+rVV10 single point with band energies, 2 runs (13 atoms, 36 k-points): 5 s (bands at 1 k-point) and 9 s (bands at 28 k-points) on 4 vCPUs (AMD EPYC).", "r²SCAN+rVV10 single point with band energies, 5 runs (13 atoms, 36 k-points): from 8 s (bands at 53 k-points) to 20 s (bands at 320 k-points) on 16 vCPUs (AMD EPYC), summing to 79 s.", "BoltzTraP2, band interpolation and Boltzmann transport (13 atoms, 8 bands, 471 irreducible k-points): 12 s on 4 vCPUs (Intel Xeon).", "Together these used 23 vCPU-minutes."]}}